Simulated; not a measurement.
{"formula": "Hf2TiS6", "space_group": "C2/m", "property": "point defect", "of": {"defect": "Yb on Hf's site"}, "method": {"name": "r²SCAN+rVV10 supercell at one k-point, searched from several starting structures in PBEsol, corrected for its size, and set against HSE06's band edges", "program": "VASP 6.6.1, with our DFT code for the band edges and the permittivity, and pydefect 0.10.1 for the correction", "known_error": "Levels of a 4f shell weren't checked against measurement, but in r²SCAN Eu's lay 1.1 and 2.9 eV nearer the valence band, in two crystals, than an empirical model of spectra puts them; formation energies were 0.5 eV off for Schottky and Frenkel pairs, nearly all in halides, and a like calculation of neutral oxygen vacancies was 0.8 eV off."}, "notes": ["Charges from +2 to −2 were calculated, in a supercell of 54 atoms whose images lie 10.7 Å apart. There, at one mean-value k-point, away from Γ, VASP relaxed 14 defect structures with PBEsol, and then, with r²SCAN+rVV10, the best at each charge that the defect held. A relaxation stops, often at its first step in the second functional, once it is predicted to gain under 4 meV more in the first or 8 meV in the second, and that gain is counted. One that runs out of steps may have up to 50 meV left. The size correction (after Kumagai and Oba) uses a static permittivity of 6 to over 200 by axis.", "Only the nearest neighbours are listed, so longer bonds may be left out."], "caution": "Some of these results are doubtful; see the notes after them.", "structure": {"cell": {"a": 13.21, "b": 3.564, "c": 8.495, "beta": 105.65}, "sites": [["Hf", "4i", 0.3342, 0, 0.6719], ["Ti", "2a", 0, 0, 0], ["S", "4i", 0.0262, 0, 0.2949], ["S", "4i", 0.306, 0, 0.3623], ["S", "4i", 0.3689, 0, 0.9778]], "relaxed_in": "r²SCAN+rVV10", "starting_structure": "a calculated one from the Alexandria database"}, "values": {"stable_charges": null, "transition_levels": null, "formation_energy_with_fermi_level_at_valence_band_top_eV": null, "formation_energy_with_fermi_level_in_mid_gap_eV": null}, "ground_state": {"method": "r²SCAN+rVV10", "program": "our DFT code", "energy_above_hull_meV_per_atom": 14, "magnetic_order": "none"}, "notes_on_the_results": {"notes": ["The band edges are HSE06's, by our DFT code, 1.3 eV apart. Aligned by the mean electrostatic potential, HSE06's valence-band top lies 0.28 eV below r²SCAN+rVV10's, and its conduction-band bottom 0.31 eV above r²SCAN+rVV10's, whose gap is 0.71 eV with the supercell's settings. These values leave out spin–orbit coupling, which hardly changes the ground state's gap. Unless it is said below, a deep level stays put while those edges move, so its depth changes by that edge's shift.", "The defect's levels aren't settled, since at a charge of +2, 0, −1 and −2 a run didn't finish or didn't settle.", "The study goes on without counting those runs of the defect, so none of the numbers below is settled. That leaves no calculated state at a charge of −2, though one there may be stable. It may lie far lower, so any formation energy below may be far too high, and any charge beyond those that were calculated is a guess. As the Fermi level rises through the gap, the defect's charge goes from 0 to −1. (0/−1) isn't settled: at a charge of 0, a state that holds its hole may be missing. It isn't known whether the defect can turn positive.", "At a charge of −1, with one unpaired electron and 76% of the atoms' spin on one Yb, it has 6 S at 2.62 Å, where Hf had 6 S at 2.51 to 2.56 Å.", "Formation energy, not settled: 0.99 eV with the Fermi level in mid-gap (1.64 eV or less at the valence-band top and 0.33 eV at the conduction-band bottom), under the conditions of growth that favour the defect most, with chemical potentials, counted from the elements at 0 K, of −5.12 eV for Yb and −5.11 eV for Hf, in equilibrium with solid HfS₂ from the Materials Project, solid TiS₂ from the Materials Project, solid HfS₃ from the Materials Project and solid Yb₅Ti₃S₁₂ (structure by analogy). These energies put the crystal 14 meV per atom above its competing phases of other formulas, which is within the functional's error, so it is taken as level with them, which narrows the chemical potentials' range or fixes them.", "At a charge of +2, 0, −1 and −2 at least one starting structure didn't settle, or rearranged the whole cell, and is left out. Where Yb has a partly filled d or f shell, its levels are less sure, since r²SCAN misplaces such a shell. Spin–orbit coupling is left out, though it is strong in the f shell of Yb.", "These further numbers aren't settled. By r²SCAN+rVV10's own states, at +2, +1, 0 and −1, (0/−1) lies 0.23 eV inside the valence band. A carrier in a wide orbital is counted from its band edge there, and moves with it from r²SCAN to HSE06. The energy of so spread a hole depends on the cell. At its one k-point, the perfect crystal's highest filled level lies 0.41 eV below the valence-band top.", "The remaining notes are on the crystal's structure and ground state.", "At its size, the gap in r²SCAN+rVV10 is typically 20 to 40% too narrow, by our tests, and can be under half the real one."]}, "run_times": {"this_property": ["Our DFT code, r²SCAN single point, 2 runs (9 atoms): 7 s (60 k-points) and 16 s (225 k-points) on 4 vCPUs (AMD EPYC).", "Our DFT code, r²SCAN single point with band energies (9 atoms, 120 k-points, bands at 206 k-points): 10 s on 16 vCPUs (AMD EPYC).", "Our DFT code, r²SCAN single point with band energies (9 atoms, 120 k-points, bands at 52 k-points): 15 s on 4 vCPUs (AMD EPYC).", "Our DFT code, HSE06 single point with band energies (9 atoms, 96 k-points, bands at 8 k-points): 60 min on 16 vCPUs (AMD EPYC).", "Our DFT code, r²SCAN single point with band energies (9 atoms, 135 k-points, bands at 4 k-points): 9 s on 4 vCPUs (AMD EPYC).", "Our DFT code, r²SCAN DFPT Γ-point phonons, permittivity and Born charges with their ground state (9 atoms, 225 k-points, further k-points of its own for the field's response): 67 s on 16 vCPUs (AMD EPYC).", "Our DFT code, r²SCAN DFPT Γ-point phonons with their ground state (9 atoms, 960 k-points): 1.7 min on 16 vCPUs (AMD EPYC).", "pydefect, finite-size charge corrections, 7 runs: 2 to 4 s each on 4 vCPUs (Intel Xeon), summing to 19 s.", "Its runs, timed or not, include those on the perfect crystal, and any on an element, but not those behind its hull of competing phases."]}}